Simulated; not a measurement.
{"material": "amorphous SiO₂/largely crystalline HfO₂ with an oxide layer of 50% Ce and 50% Sr", "family": "dipole layers between amorphous silica and largely crystalline hafnia", "design": {"dopant": "Sr", "codopant": "Ce", "share": 50}, "added_cations_1e14_per_cm2": {"Ce": 3.63, "Sr": 3.63}, "method": "Learned potentials made this structure. NEP89 quenched the two films, and PET-MAD relaxed them, and then, with every mass set to 25 u, melted the middle of the stack at 5000 K, held it at 3200 K for 4.5 ps, cooled it to 1400 K in 9 ps and then to 100 K, and relaxed it. r²SCAN at 500 eV (PAW, Γ point, dipole correction) then relaxed it for up to 12 steps, towards 0.12 eV/Å. Atoms tagged 0 stayed where the potentials put them, and those tagged 2 moved as one body. The undoped stacks' and crystalline oxides' values were calculated beforehand in the DFT code, with the same PAW files. A threshold shift is the vacuum step of a blank, which is the same stack with a layer of HfO₂, less this stack's.", "check_against_measurements": "This method missed its check: for six elements, differences between mean shifts were 0.32 V off, where 0.25 was allowed and predicting no change gives 0.44. That supports a large change's direction, and not its size. The other quantities are unchecked. No measured shift was compared for Ce. Measured with Sr alone, in other stacks: the most negative of five caps of unknown dose (Kirsch et al., Applied Physics Letters, 2008), whose shifts were 0.25 to 0.6 V in size (Sivasubramani et al., VLSI Symposium 2007).", "limits": "There is no silicon channel, gate metal or fixed charge, and the layer was put at the interface by hand. The potentials have no explicit long-range electrostatics. PET-MAD's energies favour large dipoles more than r²SCAN's do, so it probably exaggerates differences between layers. The slab's free faces can set its gap. The melt's height is fixed by an assumed volume for each oxide, which the added thickness mostly repeats.", "note": "This is one small glass. Its step scatters from glass to glass by 0.6 to 1.2 V, depending on the layer, so only the mean of many is a prediction. A state's shares are as the DFT code divides it among the atoms, and another division would give other shares.", "zero_of_the_shifts": "The blank only adds HfO₂ to HfO₂, which should shift nothing, yet its vacuum step lies 0.26 ± 0.05 V from that of the stack with no layer, for an unknown cause. So the zero of these shifts is unsure by about that much, and those from the blank were mostly more negative than the measured ones.", "threshold_shift_of_all_cells_V": {"mean": -0.709, "standard_error": 0.071, "cells": 123, "mean_from_the_stack_with_no_layer": -0.44}, "left_out_of_the_mean_because": "the gap was under 0.2 eV", "r2SCAN": {"vacuum_step_hafnia_less_silica_eV": 0.981, "slab_gap_eV": 0.04, "highest_filled_state_shares": {"Si": 0.0, "O": 0.96, "Hf": 0.04, "Ce": 0.0, "Sr": 0.0}, "lowest_empty_state_shares": {"Si": 0.0, "O": 0.03, "Hf": 0.0, "Ce": 0.97, "Sr": 0.0}, "threshold_shift_V": -2.893, "largest_force_left_eV_per_angstrom": 0.107, "dopants": {"Ce": {"effective_coordination_number": 5.05, "oxygen_bond_angstrom": 2.234, "share_of_its_oxygens_on_Si": 0.67, "share_of_its_oxygens_on_Hf": 0.38}, "Sr": {"effective_coordination_number": 4.65, "oxygen_bond_angstrom": 2.497, "share_of_its_oxygens_on_Si": 0.61, "share_of_its_oxygens_on_Hf": 0.33}}, "Si_O_Si_bridges": 40, "oxygens_on_one_Si": 16, "O_O_bonds": 0}, "structure_from_the_learned_potentials": {"cell_angstrom": [10.5, 10.5, 29.0], "elements": "Si Si O O O O Si Si O Si Si Si O O Si O O O O O Si Si Si O Si Si O O Si Si O Si O O O O O Si Si O O O O O O O O O O O Si O Si O O O Si O O O Si O O O O O O O O Si Si O O O O O O O O Hf Hf O Hf Hf O O Hf O O Hf Hf O O O Hf O O O O O O O Hf O O Hf Hf Hf Hf O O Hf Hf O O O Hf Hf O O O O O O Hf O O Hf Hf O O O O Hf O O Hf O O O Hf O Hf O Ce O O O O Ce O O O Sr O Sr O Ce O Sr Sr O O Ce", "tags": "01010001011101111101010101100000111011110001101110110101101000011001101012222211222222211221121212121111111222211221222111212212121221111122111111111111111111111111", "positions_angstrom": [[0.085, 1.847, 6.106], [1.221, 8.398, 9.189], [5.733, 1.923, 8.769], [8.326, 1.665, 14.242], [9.48, 2.924, 5.475], [9.494, 8.159, 6.046], [8.336, 3.964, 6.102], [2.553, 10.297, 11.459], [6.788, 7.422, 5.816], [9.493, 2.514, 14.911], [6.75, 1.894, 10.028], [2.709, 6.07, 15.407], [6.843, 3.628, 5.527], [5.322, 0.891, 18.236], [6.116, 7.64, 10.518], [3.694, 3.369, 13.75], [6.438, 3.321, 10.768], [4.09, 0.272, 11.182], [8.656, 5.58, 5.997], [4.989, 7.874, 9.353], [0.212, 9.227, 6.397], [9.622, 4.67, 10.9], [4.4, 2.756, 8.374], [8.338, 4.528, 11.904], [8.275, 7.118, 6.478], [8.842, 7.267, 9.534], [1.963, 9.308, 10.268], [4.267, 8.167, 5.035], [3.259, 9.254, 5.785], [3.869, 7.798, 8.153], [1.657, 8.867, 5.674], [5.261, 3.991, 5.788], [3.303, 1.095, 14.758], [9.023, 5.712, 9.826], [1.587, 1.103, 11.503], [4.216, 2.88, 5.163], [6.25, 6.042, 10.847], [4.112, 2.466, 15.109], [6.732, 4.675, 11.612], [3.466, 3.183, 9.605], [1.594, 2.156, 5.557], [10.28, 0.24, 5.91], [2.362, 7.375, 8.581], [2.56, 9.33, 12.735], [8.056, 4.318, 18.211], [8.092, 7.309, 8.098], [8.269, 1.742, 9.403], [5.667, 2.586, 15.401], [0.425, 2.012, 14.31], [3.715, 9.208, 7.355], [4.217, 4.775, 13.119], [7.717, 8.07, 10.372], [5.203, 6.975, 5.714], [5.649, 8.651, 11.676], [8.313, 3.641, 7.682], [6.612, 0.667, 11.113], [5.469, 10.269, 11.955], [0.012, 2.103, 7.708], [10.382, 7.769, 9.917], [4.516, 6.73, 7.154], [3.172, 1.799, 5.834], [5.078, 5.465, 5.088], [3.427, 1.845, 7.445], [0.524, 4.927, 11.614], [10.049, 3.417, 9.886], [3.462, 0.288, 5.278], [4.916, 3.97, 7.4], [9.647, 2.354, 16.517], [5.463, 10.36, 13.539], [9.313, 2.744, 8.576], [10.26, 5.38, 15.16], [0.502, 9.185, 8.016], [2.881, 7.871, 18.321], [4.31, 4.321, 22.153], [1.833, 2.566, 23.91], [4.642, 6.071, 23.964], [9.892, 2.564, 23.965], [1.833, 6.068, 23.911], [1.386, 5.055, 15.401], [9.455, 6.106, 18.549], [3.199, 9.568, 22.437], [7.082, 9.569, 23.909], [5.787, 7.817, 23.539], [0.535, 4.313, 23.54], [4.309, 0.819, 22.153], [1.782, 7.818, 21.952], [0.534, 7.814, 23.539], [0.396, 6.161, 20.0], [8.057, 0.866, 18.334], [0.538, 0.814, 23.54], [8.45, 9.567, 22.437], [8.167, 2.609, 20.28], [8.187, 6.001, 20.269], [9.562, 0.815, 22.152], [4.125, 2.632, 18.576], [7.032, 7.814, 21.952], [3.815, 5.919, 16.528], [1.833, 9.566, 23.91], [0.362, 9.575, 20.056], [7.084, 6.07, 23.912], [5.373, 7.757, 18.303], [2.936, 9.619, 20.248], [6.762, 4.328, 19.809], [0.154, 0.817, 18.25], [1.553, 9.977, 15.875], [1.527, 7.884, 19.788], [1.452, 4.345, 19.875], [3.198, 6.07, 22.438], [5.784, 0.817, 23.54], [4.641, 9.567, 23.964], [7.08, 2.566, 23.909], [4.246, 9.509, 18.505], [9.338, 9.573, 18.591], [9.892, 6.065, 23.962], [1.782, 4.317, 21.954], [5.86, 4.733, 13.0], [8.449, 2.564, 22.438], [8.449, 6.065, 22.437], [4.639, 2.57, 23.965], [8.146, 9.592, 20.288], [5.39, 4.321, 18.16], [2.904, 6.152, 20.311], [9.56, 4.313, 22.153], [5.62, 2.618, 20.052], [3.199, 2.569, 22.437], [7.032, 0.816, 21.953], [0.392, 2.534, 20.082], [5.784, 4.318, 23.541], [9.425, 2.589, 18.611], [7.029, 4.319, 21.954], [0.067, 4.307, 18.352], [1.782, 0.819, 21.952], [9.56, 7.816, 22.15], [6.744, 7.777, 19.834], [8.978, 9.604, 16.495], [2.874, 4.341, 18.54], [6.708, 0.856, 19.828], [2.941, 2.476, 20.283], [4.31, 7.819, 22.151], [9.892, 9.565, 23.964], [1.526, 0.79, 19.856], [0.129, 7.92, 18.118], [4.107, 6.09, 18.594], [5.647, 9.575, 19.999], [1.466, 1.442, 16.342], [10.145, 6.512, 14.044], [4.68, 9.547, 16.412], [3.466, 4.912, 11.708], [10.252, 9.088, 13.601], [3.544, 9.414, 14.782], [5.629, 6.016, 20.068], [3.31, 2.843, 16.483], [9.529, 6.083, 16.434], [9.711, 0.571, 12.602], [8.132, 7.781, 18.407], [6.872, 0.478, 15.948], [9.31, 4.134, 14.712], [2.163, 3.265, 11.256], [2.086, 7.543, 15.106], [1.22, 7.238, 12.526], [6.753, 4.604, 16.146], [3.651, 5.983, 14.014], [2.774, 0.853, 18.214], [10.346, 8.401, 15.537]]}, "structure_after_r2SCAN": {"cell_angstrom": [10.5, 10.5, 29.0], "elements": "Si Si O O O O Si Si O Si Si Si O O Si O O O O O Si Si Si O Si Si O O Si Si O Si O O O O O Si Si O O O O O O O O O O O Si O Si O O O Si O O O Si O O O O O O O O Si Si O O O O O O O O Hf Hf O Hf Hf O O Hf O O Hf Hf O O O Hf O O O O O O O Hf O O Hf Hf Hf Hf O O Hf Hf O O O Hf Hf O O O O O O Hf O O Hf Hf O O O O Hf O O Hf O O O Hf O Hf O Ce O O O O Ce O O O Sr O Sr O Ce O Sr Sr O O Ce", "tags": "01010001011101111101010101100000111011110001101110110101101000011001101012222211222222211221121212121111111222211221222111212212121221111122111111111111111111111111", "positions_angstrom": [[0.085, 1.847, 6.106], [1.235, 8.417, 9.19], [5.733, 1.923, 8.769], [8.266, 1.946, 14.143], [9.48, 2.924, 5.475], [9.494, 8.159, 6.046], [8.336, 3.964, 6.102], [2.572, 10.393, 11.386], [6.788, 7.422, 5.816], [9.428, 2.819, 14.794], [6.754, 1.916, 10.023], [2.618, 6.313, 15.294], [6.843, 3.628, 5.527], [5.237, 1.284, 18.152], [6.129, 7.682, 10.498], [3.655, 3.528, 13.545], [6.452, 3.352, 10.753], [4.113, 0.328, 11.095], [8.656, 5.58, 5.997], [4.992, 7.907, 9.336], [0.212, 9.227, 6.397], [9.655, 4.699, 10.877], [4.4, 2.756, 8.374], [8.357, 4.578, 11.86], [8.275, 7.118, 6.478], [8.852, 7.299, 9.536], [1.983, 9.375, 10.213], [4.267, 8.167, 5.035], [3.259, 9.254, 5.785], [3.869, 7.798, 8.153], [1.657, 8.867, 5.674], [5.261, 3.991, 5.788], [3.233, 1.334, 14.647], [9.084, 5.744, 9.791], [1.617, 1.214, 11.397], [4.216, 2.88, 5.163], [6.293, 6.074, 10.754], [4.03, 2.698, 14.999], [6.754, 4.728, 11.566], [3.483, 3.184, 9.624], [1.594, 2.156, 5.557], [10.28, 0.24, 5.91], [2.362, 7.375, 8.581], [2.565, 9.47, 12.681], [7.962, 4.674, 18.109], [8.092, 7.309, 8.098], [8.271, 1.741, 9.389], [5.584, 2.863, 15.27], [0.357, 2.338, 14.156], [3.715, 9.208, 7.355], [4.22, 4.964, 13.012], [7.729, 8.118, 10.356], [5.203, 6.975, 5.714], [5.651, 8.69, 11.652], [8.313, 3.641, 7.682], [6.629, 0.692, 11.096], [5.462, 10.313, 11.917], [0.012, 2.103, 7.708], [10.392, 7.813, 9.926], [4.516, 6.73, 7.154], [3.172, 1.799, 5.834], [5.078, 5.465, 5.088], [3.427, 1.845, 7.445], [0.566, 4.944, 11.586], [10.035, 3.431, 9.877], [3.462, 0.288, 5.278], [4.916, 3.97, 7.4], [9.6, 2.683, 16.398], [5.428, 10.462, 13.49], [9.313, 2.744, 8.576], [10.138, 5.683, 15.054], [0.502, 9.185, 8.016], [2.789, 8.268, 18.222], [4.18, 4.72, 22.056], [1.704, 2.964, 23.814], [4.513, 6.469, 23.867], [9.763, 2.962, 23.868], [1.704, 6.467, 23.814], [1.271, 5.334, 15.271], [9.355, 6.478, 18.461], [3.07, 9.966, 22.34], [6.953, 9.968, 23.812], [5.658, 8.215, 23.442], [0.406, 4.712, 23.443], [4.18, 1.217, 22.057], [1.653, 8.217, 21.855], [0.406, 8.213, 23.442], [0.281, 6.544, 19.904], [7.974, 1.24, 18.224], [0.409, 1.213, 23.443], [8.321, 9.965, 22.34], [8.049, 2.988, 20.17], [8.068, 6.39, 20.152], [9.433, 1.214, 22.056], [4.032, 3.024, 18.497], [6.903, 8.213, 21.855], [3.706, 6.3, 16.436], [1.704, 9.965, 23.814], [0.254, 9.958, 19.944], [6.954, 6.468, 23.815], [5.28, 8.15, 18.218], [2.824, 10.019, 20.148], [6.652, 4.712, 19.717], [0.082, 1.2, 18.147], [1.51, 10.222, 15.804], [1.421, 8.263, 19.69], [1.351, 4.727, 19.776], [3.069, 6.469, 22.341], [5.656, 1.216, 23.443], [4.512, 9.966, 23.867], [6.951, 2.965, 23.812], [4.159, 9.898, 18.452], [9.249, 9.95, 18.493], [9.764, 6.463, 23.865], [1.653, 4.716, 21.857], [5.862, 4.885, 12.937], [8.32, 2.963, 22.342], [8.32, 6.464, 22.34], [4.51, 2.969, 23.869], [8.04, 9.985, 20.174], [5.295, 4.695, 18.048], [2.784, 6.541, 20.198], [9.43, 4.712, 22.057], [5.498, 3.012, 19.964], [3.07, 2.968, 22.34], [6.903, 1.215, 21.856], [0.272, 2.913, 19.984], [5.655, 4.717, 23.444], [9.326, 2.971, 18.52], [6.9, 4.717, 21.858], [-0.024, 4.682, 18.251], [1.653, 1.218, 21.856], [9.431, 8.215, 22.053], [6.652, 8.163, 19.737], [8.967, 9.994, 16.366], [2.775, 4.718, 18.428], [6.616, 1.248, 19.735], [2.82, 2.87, 20.18], [4.182, 8.218, 22.054], [9.763, 9.963, 23.867], [1.426, 1.18, 19.771], [0.037, 8.282, 18.01], [4.004, 6.479, 18.509], [5.547, 9.966, 19.925], [1.368, 1.727, 16.27], [10.007, 6.781, 13.909], [4.624, 9.93, 16.365], [3.505, 5.086, 11.573], [10.24, 9.352, 13.487], [3.484, 9.646, 14.767], [5.514, 6.398, 19.964], [3.206, 3.187, 16.313], [9.447, 6.412, 16.33], [9.657, 0.819, 12.533], [8.039, 8.175, 18.287], [6.822, 0.783, 15.892], [9.187, 4.433, 14.618], [2.251, 3.356, 11.356], [2.017, 7.772, 14.911], [1.146, 7.468, 12.489], [6.677, 4.896, 16.066], [3.611, 6.113, 13.936], [2.683, 1.255, 18.11], [10.285, 8.701, 15.462]]}, "run_times": ["melt and quench of 2 cells with the learned potential PET-MAD, 64 runs (164 atoms): 2,319 to 6,924 s each on 4 vCPUs (AMD EPYC, Intel Xeon).", "r²SCAN relaxation, 128 runs (164 atoms): 512 to 8,379 s each on 16 vCPUs (AMD EPYC, Intel Xeon).", "HSE06 single point, 4 runs (164 atoms): 915 to 1,430 s each on 16 vCPUs (Intel Xeon)."]}